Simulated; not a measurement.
{"formula": "C11H19NO", "space_group": "P-1", "property": "relaxed structure and formation energy", "method": {"name": "r²SCAN+rVV10", "program": "dft", "known_error": "On molecular and organic crystals with hydrogen in our tests, none with a Hubbard U, it put 14 formation energies 0.1 eV per atom below their measured enthalpies, and made volumes 5% too small, on average. Its competing phases and elements may have used any of our builds. Put on one zero, their energies agreed within 0.13 meV per atom in nine of ten, but about one magnetic run in fifty ended in another state."}, "notes": ["The hull is built from a list of measured and predicted phases of these elements, in the same method. Most of those were relaxed by a learned potential and then loosely by DFT, which in a few left the potential's cell as it was.", "The formation energy leaves out zero-point energy, which matters with so much hydrogen, and in our tests those of compounds rich in N–H bonds lay 0.06 to 0.19 eV per atom below their measured enthalpies.", "The cohesive energy is relative to free atoms, and not to free molecules.", "An organic compound can lie far above the hull and still keep, since its bonds change only over high barriers.", "The groups are judged by their atoms' distances, and leave out bonds to metals.", "A label such as C1 counts that element's sites, in the structure's order.", "The formation energy is relative to graphite, H₂ molecules, O₂ molecules and N₂ molecules.", "Our list of phases has no other structure of this formula, so none was compared.", "In a crystal of molecules, the gap in r²SCAN+rVV10 was typically 35 to 45% narrower than by G₀W₀ in our tests."], "structure": {"cell": {"a": 7.102, "b": 8.768, "c": 8.812, "alpha": 104.41, "beta": 91, "gamma": 99.17}, "sites": [["C", "2i", 0.0168, 0.0617, 0.3054], ["C", "2i", 0.0247, 0.7063, 0.4682], ["C", "2i", 0.0998, 0.2031, 0.4394], ["C", "2i", 0.191, 0.8187, 0.8518], ["C", "2i", 0.1878, 0.9397, 0.7535], ["C", "2i", 0.2215, 0.7502, 0.4901], ["C", "2i", 0.2241, 0.5792, 0.1277], ["C", "2i", 0.2723, 0.1063, 0.8537], ["C", "2i", 0.2923, 0.5315, 0.2718], ["C", "2i", 0.3086, 0.899, 0.6113], ["C", "2i", 0.4641, 0.4478, 0.2382], ["H", "2i", 0.0223, 0.954, 0.3467], ["H", "2i", 0.0411, 0.3969, 0.623], ["H", "2i", 0.1152, 0.0572, 0.2106], ["H", "2i", 0.1054, 0.8467, 0.9538], ["H", "2i", 0.1074, 0.6473, 0.1533], ["H", "2i", 0.1355, 0.6967, 0.7841], ["H", "2i", 0.1744, 0.4729, 0.0325], ["H", "2i", 0.1771, 0.4509, 0.307], ["H", "2i", 0.1903, 0.14, 0.9571], ["H", "2i", 0.2724, 0.1955, 0.7861], ["H", "2i", 0.337, 0.8213, 0.8945], ["H", "2i", 0.3242, 0.9976, 0.5538], ["H", "2i", 0.3416, 0.6526, 0.0872], ["H", "2i", 0.4198, 0.1096, 0.8943], ["H", "2i", 0.4256, 0.3399, 0.1429], ["H", "2i", 0.4529, 0.8879, 0.648], ["H", "2i", 0.4182, 0.4746, 0.7975], ["H", "2i", 0.487, 0.7074, 0.4361], ["H", "2i", 0.5127, 0.4138, 0.3412], ["O", "2i", 0.2772, 0.2322, 0.4655], ["N", "2i", 0.3448, 0.6714, 0.4041]], "relaxed_in": "r²SCAN+rVV10", "before_relaxation": {"source": "a measured one from the Crystallography Open Database", "space_group": "P-1", "cell": {"a": 7.139, "b": 9.08, "c": 9.194, "alpha": 106.22, "beta": 92.33, "gamma": 97.9}, "sites": [["C", "2i", 0.0124, 0.059, 0.3041], ["C", "2i", 0.0269, 0.7172, 0.475], ["C", "2i", 0.0958, 0.1959, 0.434], ["C", "2i", 0.1885, 0.8184, 0.8433], ["C", "2i", 0.1891, 0.9387, 0.7564], ["C", "2i", 0.2202, 0.7575, 0.4975], ["C", "2i", 0.2239, 0.5936, 0.1448], ["C", "2i", 0.2733, 0.0984, 0.86], ["C", "2i", 0.292, 0.5467, 0.2807], ["C", "2i", 0.308, 0.8993, 0.6201], ["C", "2i", 0.4607, 0.4633, 0.2493], ["H", "2i", 0.016, 0.9629, 0.3427], ["H", "2i", 0.03, 0.368, 0.6023], ["H", "2i", 0.095, 0.0502, 0.2246], ["H", "2i", 0.107, 0.846, 0.932], ["H", "2i", 0.121, 0.654, 0.167], ["H", "2i", 0.136, 0.7065, 0.777], ["H", "2i", 0.186, 0.502, 0.063], ["H", "2i", 0.193, 0.4796, 0.306], ["H", "2i", 0.204, 0.123, 0.9491], ["H", "2i", 0.28, 0.178, 0.805], ["H", "2i", 0.323, 0.82, 0.8845], ["H", "2i", 0.325, 0.9905, 0.5764], ["H", "2i", 0.337, 0.66, 0.117], ["H", "2i", 0.406, 0.098, 0.8983], ["H", "2i", 0.426, 0.376, 0.162], ["H", "2i", 0.432, 0.8854, 0.6513], ["H", "2i", 0.436, 0.468, 0.7713], ["H", "2i", 0.459, 0.7097, 0.4448], ["H", "2i", 0.5, 0.432, 0.341], ["O", "2i", 0.2711, 0.2253, 0.4588], ["N", "2i", 0.3427, 0.6811, 0.4127]]}}, "values": {"formation_energy_eV_per_atom": -0.205, "energy_above_hull_meV_per_atom": 83, "cohesive_energy_eV_per_atom": 4.48, "band_gap_eV": 3.21, "gap_is_direct": false, "least_direct_gap_eV": 3.29, "density_g_per_cm3": 1.15, "volume_Å3_per_atom": 8.18, "magnetic_order": "none", "covalent_groups_of_non_metals_per_formula_unit": {"C11H19NO": 1}, "dimensions_of_bonding": 0, "is_polar": false, "nearest_neighbours_Å": {"H–N": 1.02, "C–H": 1.08, "C–O": 1.25, "C–N": 1.33, "C–C": 1.39}, "neighbours": {"C1 and C10": "2 H at 1.09 to 1.10 Å (106 to 107° apart) and 2 C at 1.50 to 1.53 Å (C–C–C 113 to 115°)", "C2": "1 H at 1.08 Å and 2 C at 1.39 and 1.42 Å (C–C–C 122°)", "C3": "1 O at 1.25 Å and 2 C at 1.42 and 1.51 Å", "C4, C7, C8 and C11": "3 H at 1.09 Å and 1 C at 1.52 to 1.53 Å", "C5": "4 C at 1.53 Å", "C6": "1 N at 1.33 Å and 2 C at 1.39 and 1.50 Å", "C9": "1 H at 1.10 Å, 1 N at 1.46 Å and 2 C at 1.52 and 1.53 Å", "H1, H2, H3, H4, H5, H6, H7, H8, H9, H10, H11, H12, H13, H14, H15, H16, H17 and H19": "1 C at 1.08 to 1.10 Å", "H18": "1 N at 1.02 Å, facing 1 O at 1.81 Å (N–H···O 168°)", "O": "1 C at 1.25 Å", "N": "1 H at 1.02 Å and 2 C at 1.33 and 1.46 Å (C–N–C 125°)"}, "lowest_mixture_of_other_formulas": [{"formula": "CH4", "space_group": "I-43m", "share_of_atoms": 0.547, "formation_energy_eV_per_atom": -0.258, "structure_is_from": "the Materials Project"}, {"formula": "C", "share_of_atoms": 0.234}, {"formula": "NH3·H2O", "space_group": "Pbca", "share_of_atoms": 0.219, "formation_energy_eV_per_atom": -0.675}], "energy_above_that_mixture_meV_per_atom": 83}, "measured": ["Measured at 295 K: a = 7.139 Å, b = 9.080 Å, c = 9.194 Å, α = 106.22°, β = 92.33° and γ = 97.90° (Bertolasi et al., Acta Crystallographica B, 1998; COD 2105601). The relaxed volume is 7.3% smaller. In the measured cell, the relaxed fractional coordinates put every atom but H within 0.18 Å of its measured place, and every H within 0.33 Å. A measured place of H is often rough, above all where it was found with X-rays, which hardly see H and put it too near the atom that it is bonded to."], "notes_on_the_results": {"notes": ["DFT reaches this structure both by itself and after a learned potential has taken the relaxation's first steps. No distortion of lower symmetry was looked for, except any that an order of spins or orbitals brings, so the crystal may be unstable against one.", "Its volume ends 7% smaller than in the measured structure from which it began. The calculation leaves out thermal and zero-point expansion.", "The strongest bonds, judged by their lengths, form separate C₁₁H₁₉ON groups, and the shortest contact between those is H–O at 1.81 Å. Between atoms other than H it is O–N at 2.82 Å.", "No moments survive from a start with parallel spins.", "The band gap is indirect, from the zone-boundary point k = (0.5, −0.5, 0) to the zone-boundary point k = (0.5, 0, −0.5). The least direct gap lies at the zone-boundary point k = (0.5, 0, −0.5). Here k is in the reciprocal axes of the conventional cell."]}, "run_times": {"relaxation_and_ground_state": ["The learned potential PET-MAD, first guess at the structure, which DFT may not use (64 atoms): 40 s on 4 vCPUs (Intel Xeon).", "r²SCAN+rVV10 single point, 2 runs (64 atoms, spin-polarised): 14 s (18 k-points) and 17 s (24 k-points) on 16 vCPUs (Intel Xeon).", "r²SCAN+rVV10 relaxation, 4 runs (64 atoms): from 14 s (12 k-points, 9 steps) to 34 s (18 k-points, 14 steps) on 16 vCPUs (Intel Xeon), summing to 86 s.", "r²SCAN+rVV10 single point with band energies, 3 runs (64 atoms, 24 k-points): from 20 s (bands at 67 k-points) to 23 s (bands at 85 k-points) on 16 vCPUs (Intel Xeon), summing to 63 s.", "Together these used 51 vCPU-minutes."]}}